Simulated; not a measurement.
{"formula": "CsTaV2O8", "space_group": "P2_1/m", "property": "elastic stiffness", "method": {"name": "r²SCAN, from the stresses under small strains with the atoms relaxed, at 0 K", "program": "dft", "known_error": "In our tests of r²SCAN on semiconductors and insulators without moments, the bulk modulus was typically 6% from the measured one (167 crystals), and the shear modulus 4%, mostly too high (57)."}, "notes": ["The values leave out spin–orbit coupling.", "The remaining notes are on the crystal's structure and ground state.", "In a chromate or an alkali metal's vanadate, the gap in r²SCAN can be too wide, as four were by 15 to 23% in our tests."], "caution": "Some of these results are doubtful; see the notes after them.", "values": {"bulk_modulus_GPa": null, "shear_modulus_GPa": null, "young_modulus_GPa": null, "poisson_ratio": null, "elastically_stable": null, "elastic_constants_GPa": null, "density_g_per_cm3": 4.39}, "structure": {"cell": {"a": 9.092, "b": 5.637, "c": 16.68, "beta": 105.85}, "sites": [["Cs", "2e", 0.0072, 0.25, 0.1092], ["Cs", "2e", 0.4666, 0.25, 0.3813], ["Ta", "2e", 0.5759, 0.25, 0.153], ["Ta", "2e", 0.9095, 0.25, 0.3487], ["V", "2e", 0.2084, 0.25, 0.5406], ["V", "2e", 0.292, 0.25, 0.9453], ["V", "2e", 0.6594, 0.25, 0.8387], ["V", "2e", 0.8921, 0.25, 0.7057], ["O", "2e", 0.1125, 0.25, 0.4364], ["O", "2e", 0.1185, 0.25, 0.9533], ["O", "2e", 0.3905, 0.25, 0.5494], ["O", "2e", 0.4188, 0.25, 0.0424], ["O", "2e", 0.7304, 0.25, 0.9378], ["O", "2e", 0.7216, 0.25, 0.2608], ["O", "2e", 0.7541, 0.25, 0.6219], ["O", "2e", 0.8168, 0.25, 0.7937], ["O", "4f", -0.0006, 0.0055, 0.2895], ["O", "4f", 0.1639, 0.5039, 0.5894], ["O", "4f", 0.3142, 0.5018, 0.888], ["O", "4f", 0.448, 0.0057, 0.1911]], "relaxed_in": "r²SCAN", "starting_structure": "a calculated one from the Materials Project"}, "ground_state": {"method": "r²SCAN", "program": "dft", "energy_above_hull_meV_per_atom": 5, "magnetic_order": "none"}, "notes_on_the_results": {"notes": ["A strain of about 1% moves atoms by up to 0.21 Å, too far for the stresses to be taken as linear in it, so there are no reliable elastic constants. The crystal is very soft along that motion, or unstable. Atoms of the site O10, counting that element's sites in the structure's order, move furthest, one of them roughly along [1−10], under the strain ε₂ = −1%, ε₄ = +1.5% (x along a and y in the plane of a and b).", "A linear fit to the stresses all the same gives, in GPa, C₁₁ = 50.1, C₁₂ = 29.1, C₁₃ = 22.8, C₂₂ = 122, C₂₃ = 29.7, C₃₃ = 59.4, C₄₄ = 12.7, C₅₅ = 21.0, C₆₆ = 18.4, C₁₅ = −3.8, C₂₅ = −0.4, C₃₅ = 2.4, C₄₆ = 1.2 (atoms relaxed under strains of about 1%, x along a and y in the plane of a and b). Hill's mean of those gives a bulk modulus of 40.7 GPa and a shear modulus of 19.0 GPa. These numbers may be far off, and don't count as results.", "The remaining notes are on the crystal's structure and ground state.", "The crystal lies 5 meV per atom above another structure of this formula, one from Alexandria in space group P-3m1."]}, "run_times": {"this_property": ["r²SCAN relaxation in a fixed cell for the elastic constants, 8 runs (48 atoms, 32 k-points): from 63 s (7 steps) to 2.5 min (9 steps) on 16 vCPUs (Intel Xeon), summing to 11 min."]}}